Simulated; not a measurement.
{"formula": "YAuS2", "space_group": "R-3m", "property": "point defect", "of": {"defect": "interstitial H"}, "method": {"name": "HSE06 supercell at one k-point, with the atoms held where r²SCAN+rVV10 left them after a search in PBEsol, and corrected for its size", "program": "VASP 6.6.1, with our DFT code for the band gap and the permittivities, and pydefect 0.10.1 for the correction", "known_error": "Hydrogen's levels were 0.09 eV from measured ones on average in eight semiconductors."}, "notes": ["Charges from +1 to −1 were calculated, in a supercell of 48 atoms whose images lie 11.2 Å apart. There, at one mean-value k-point, away from Γ, VASP relaxed eleven defect structures with PBEsol, and then, with r²SCAN+rVV10, the best at each charge that the defect held. A relaxation stops, often at its first step in the second functional, once it is predicted to gain under 4 meV more in the first or 8 meV in the second, and that gain is counted. One that runs out of steps may have up to 50 meV left. The size correction (after Kumagai and Oba) uses a static permittivity of 9.0 to 10.0 by axis.", "Only its likeliest places were calculated, so a lower one may have been missed. Only the nearest neighbours are listed, so longer bonds may be left out.", "The remaining notes are on the crystal's structure and ground state.", "The gap in r²SCAN+rVV10 is typically 20 to 30% too narrow, by our tests.", "With spin–orbit coupling a gap in r²SCAN+rVV10 is usually too narrow, so it needn't be nearer the real one than the gap without."], "caution": "Some of these results are doubtful; see the notes after them.", "values": {"host_band_gap_eV": 2.76, "stable_charges": null, "transition_levels": [{"charges": "+1/-1", "above_valence_band_eV": null, "below_conduction_band_eV": null}]}, "structure": {"cell": {"a": 4.06, "c": 22.081}, "sites": [["Y", "3a", 0, 0, 0], ["Au", "3b", 0, 0, 0.5], ["S", "6c", 0, 0, 0.3968]], "relaxed_in": "r²SCAN+rVV10", "starting_structure": "a calculated one from the Alexandria database"}, "ground_state": {"method": "r²SCAN+rVV10", "program": "our DFT code", "energy_above_hull_meV_per_atom": 78, "magnetic_order": "none"}, "notes_on_the_results": {"notes": ["VASP then ran HSE06 on two of the defect's structures and on the perfect cell, with the atoms held. Those are the states that were stable in r²SCAN or might become so, and the hybrid hasn't tested any other charge. The valence-band top is the perfect cell's highest level, moved by r²SCAN's step from its k-point to the true top, and the gap of 2.8 eV is HSE06's by our DFT code. These values leave out spin–orbit coupling, which narrows the ground state's gap by 0.18 eV.", "As the Fermi level rises through the gap, the defect's charge seems to go from +1 to −1. (+1/−1) isn't settled: at a charge of 0, the search for a trapped hole found only one that has at most a quarter of its orbital on any one atom, and whose depth this method can't give. Such a carrier can still be a small polaron that one atom shares with its neighbours. By r²SCAN or r²SCAN+rVV10, with the self-interaction taken out, most that we examined had over two thirds of their orbital on seven atoms. Whatever that state's energy, the charges +1 and −1 cross 1.27 eV above the valence-band top and 1.49 eV below the conduction-band bottom, so the acceptor level is at least that deep. The charge of +1 may not be stable at all, since the state at a charge of 0 may lie lower.", "Counting from the valence-band top, the study from r²SCAN+rVV10's energies, in the same gap, has (+1/−1) unsettled at 1.24 eV.", "At a charge of +1, it has 2 Au at 1.73 Å. At a charge of −1, it has 1 Au at 1.61 Å, and one Au atom has moved 1.3 Å towards it.", "HSE06 often makes so wide a gap too narrow, by a few tenths of an eV or, in the widest, by over 2 eV, so levels may lie further from one edge or both than is given, and one just inside the true gap may be missed.", "The remaining notes are on the crystal's structure and ground state.", "Another structure of this formula, one built by analogy with a form of YCuS₂, in space group Pnma, lies 37 meV per atom below the crystal."]}, "run_times": {"this_property": ["Our DFT code, r²SCAN single point, 2 runs (4 atoms): 4 s (100 k-points) and 7 s (400 k-points) on 4 vCPUs (AMD EPYC).", "Our DFT code, r²SCAN single point with band energies, 4 runs (4 atoms): from 5 s (100 k-points, bands at 18 k-points) to 7 s (196 k-points, bands at 4 k-points) on 4 vCPUs, summing to 24 s.", "Our DFT code, HSE06 single point with band energies (4 atoms, 100 k-points, bands at 4 k-points): 24 s on 16 vCPUs (Intel Xeon).", "Our DFT code, r²SCAN DFPT Γ-point phonons, permittivity and Born charges with their ground state (4 atoms, 196 k-points, further k-points of its own for the field's response): 47 s on 4 vCPUs (Intel Xeon).", "pydefect, finite-size charge corrections, 18 runs: 1 to 3 s each on 4 vCPUs (AMD EPYC), summing to 38 s.", "Its runs, timed or not, include those on the perfect crystal, and the semilocal search for the defect's structures."]}}